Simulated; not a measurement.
{"subject": "Diffusion of Cl along the (21-31) twin boundary of Ru (hcp)", "series": ["Solutes and the host's own atoms diffusing along the (21-31) twin boundary of Ru (hcp), in which the moving element changes", "Diffusion of Cl along grain boundaries of Ru (hcp), in which the boundary changes", "Diffusion of Cl along the (21-31) twin boundary of metals, in which the host changes"], "method": "Plane-wave PAW r²SCAN, at a cutoff of 450 eV, with no spin–orbit coupling, zero-point energy, tunnelling or entropy. The periodic cell has 168 sites and one defect, 8.9 Å from its images. Its size is fixed, as are the atoms at its second boundary, 12.4 Å away. The perfect crystal's cell has 96 sites, and meshes that are about as dense. A learned potential proposed the defect's forms and the hops between them, some of several atoms at once, within about 4.5 Å of the boundary. An optimiser of ours then relaxed on r²SCAN's forces the forms that might be lowest, and the forms and saddles of the lowest routes, aiming at 0.03 eV/Å, on 4 k-points and with a Gaussian smearing of 0.25 eV. Those runs had no spin. Hops in which atoms pass from site to site in a ring round the cell were left out. Each relaxed hop was traced from end to end, in steps that move no atom by more than about 1 Å, so a short one may have no points but its ends and its top. No frequencies were calculated. Each energy is a single point on 25 k-points, with a search for lower electronic states, extrapolated from a smearing of 0.15 eV. There the program solves a few k-points and interpolates to the rest, and the search's trials take a coarser mesh. The other methods are such single points on r²SCAN's deciding structures, on 25 k-points, scaled to their own volume of Ru: PBEsol (390 eV, lengths × 0.9954) and RPBE (390 eV, lengths × 1.0116). Lengths, charges and moments are r²SCAN's. A route is a chain of hops that carries Cl on without end, at least partly along the named direction, and its migration barrier is its highest point over that defect's lowest form. A guest and its vacancy or extra atom travel together, within about half the cell's width, so routes on which they part are left out. Each activation energy counts from the lowest state in its own cell, so where the boundary binds the mover it can have a higher one than the crystal and still carry more. An activation energy adds the cost of forming that defect from the lowest state of Cl in the same cell, with the host's atoms taken from or given to the perfect crystal.", "known_errors": "In random cases without a gap, a second search, twice as hard and on another potential, changed the easiest direction's value by 0.03 eV on average (2% of the mean value), and by over 0.1 eV in 4 of 32, and the other direction's by 0.02 eV on average (1% of the mean value), and by over 0.1 eV in 3 of 32. In tests, mostly of metals' grain boundaries, a new search in a cell of about twice the area changed the easiest direction's value by 0.15 eV on average (8% of the mean value), and by over 0.1 eV in 7 of 12, and the other direction's by 0.13 eV on average (6% of the mean value), and by over 0.1 eV in 3 of 11. One ordered boundary or interface at 0 K isn't a real one, which is more disordered and has many routes.", "lab_check": "This sort missed its lab check, of activation energies in metals. Differences between guests in one metal were off by 0.41 eV, or 148% of their measured size. Differences between metals' self-diffusion were off by 0.50 eV, or 54% of their measured size. Most guests' measurements are of the triple product, which includes segregation, and were compared with the route's top over the guest in the perfect crystal. The median of three of our higher-energy boundaries stood for a polycrystal. Each was taken in its easiest direction, though a real polycrystal needs the harder ones too.", "clean_boundary": {"method": "r²SCAN", "crystal": "hcp", "disorientation_deg": 31.92, "energy_J_m2": 1.965, "excess_volume_A": 0.3, "work_of_separation_J_m2": 5.08, "roomiest_hole_radius_A": 2.09, "roomiest_hole_radius_in_the_bulk_A": 1.89, "repeat_in_coincidence_cells": 1, "found_by": "A search of 1,665 trials on interatomic potentials, ranked by the learned PET-MAD, varied the grains' slide, the boundary's number of atoms and its repeat, at the crystal's composition. r²SCAN relaxed the lowest candidates, and this is the lowest of those that ended soundly, or the simplest that ties with it."}, "in_the_perfect_crystal": [{"defect": "Cl on a site", "searched": {"PET-MAD": {"starts": 5, "forms": 1}, "r²SCAN": {"forms": 1}}, "forms": [{"form": "A", "Cl": {"neighbours_A": {"Ru": [2.31, 2.31, 2.31]}, "next_atom_beyond_those_A": 2.82, "Voronoi_volume_A3": 14.2, "from_the_nearest_Ru_site_A": 0.53, "Bader_charge_e": -0.48}, "over_the_lowest_form_eV": {"r²SCAN": 0.0}}], "lowest_form_over_the_lowest_state_of_Cl_here_eV": {"r²SCAN": 0.0, "PBEsol": 0.0, "RPBE": 0.0}}, {"defect": "Cl in place of Ru, with one Ru vacancy", "searched": {"PET-MAD": {"starts": 40, "forms": 15, "paths": 61}, "r²SCAN": {"forms": 2, "paths": 2, "further_tops_looked_at": 4}}, "forms": [{"form": "A", "Cl": {"neighbours_A": {"Ru": [2.37, 2.37, 2.37, 2.37]}, "next_atom_beyond_those_A": 3.05, "Voronoi_volume_A3": 17.1, "from_the_nearest_Ru_site_A": 1.31, "Bader_charge_e": -0.52}, "emptiest_Ru_site_before_it_was_emptied": {"neighbours_A": {"Ru": [2.64, 2.64, 2.64, 2.64, 2.64, 2.64, 2.7, 2.7, 2.7, 2.7, 2.7, 2.7]}, "next_atom_beyond_those_A": 3.78, "Voronoi_volume_A3": 13.5}, "nearest_atom_to_that_site_now_A": 1.33, "Cl_to_that_A": 1.33, "over_the_lowest_form_eV": {"r²SCAN": 0.0}}, {"form": "B", "Cl": {"neighbours_A": {"Ru": [2.34, 2.34, 2.34, 2.51, 2.96, 2.96, 2.97, 2.97]}, "next_atom_beyond_those_A": 3.54, "Voronoi_volume_A3": 16.9, "from_the_nearest_Ru_site_A": 1.35, "Bader_charge_e": -0.53}, "emptiest_Ru_site_before_it_was_emptied": {"neighbours_A": {"Ru": [2.64, 2.64, 2.64, 2.64, 2.64, 2.64, 2.7, 2.7, 2.7, 2.7, 2.7, 2.7]}, "next_atom_beyond_those_A": 3.78, "Voronoi_volume_A3": 13.5}, "nearest_atom_to_that_site_now_A": 1.35, "Cl_to_that_A": 1.35, "over_the_lowest_form_eV": {"r²SCAN": 0.09}}], "lowest_form_over_the_lowest_state_of_Cl_here_eV": {"r²SCAN": 1.2, "PBEsol": 1.57, "RPBE": 1.21}, "main_hops": [{"hop": 1, "between_forms": ["B", "B"], "atoms_that_move_A": [["Ru", 2.81], ["Cl", 1.24]], "Cl_at_the_top": {"neighbours_A": {"Ru": [2.3, 2.39, 2.39, 2.4, 2.4, 2.79, 2.81, 2.9, 2.9, 2.9, 2.9]}, "next_atom_beyond_those_A": 3.6, "Voronoi_volume_A3": 12.8, "Bader_charge_e": -0.57}, "top_over_its_two_ends_eV": {"r²SCAN": [2.84, 2.84]}, "top_over_the_lowest_form_eV": {"r²SCAN": 2.93}}, {"hop": 2, "between_forms": ["A", "B"], "atoms_that_move_A": [["Ru", 2.73], ["Cl", 1.34]], "Cl_at_the_top": {"neighbours_A": {"Ru": [2.33, 2.4, 2.42, 2.44, 2.46]}, "next_atom_beyond_those_A": 2.76, "Voronoi_volume_A3": 13.5, "Bader_charge_e": -0.55}, "top_over_its_two_ends_eV": {"r²SCAN": [2.97, 2.88]}, "top_over_the_lowest_form_eV": {"r²SCAN": 2.97}}], "lowest_route_in_any_direction": {"hops_in_a_repeat": 3, "repeat_A": 2.7, "highest_hop": 2, "migration_barrier_eV": {"r²SCAN": 2.97, "PBEsol": 2.86, "RPBE": 2.73}}}, {"defect": "Cl as an interstitial, or on a site beside an interstitial Ru atom", "searched": {"PET-MAD": {"starts": 57, "forms": 6, "paths": 45}, "r²SCAN": {"forms": 2, "paths": 1}}, "forms": [{"form": "A", "Cl": {"neighbours_A": {"Ru": [2.11, 2.11, 2.11, 2.18, 2.18, 2.18]}, "next_atom_beyond_those_A": 3.3, "Voronoi_volume_A3": 9.9, "from_the_nearest_Ru_site_A": 1.81, "Bader_charge_e": -0.65}, "over_the_lowest_form_eV": {"r²SCAN": 0.0}}, {"form": "B", "Cl": {"neighbours_A": {"Ru": [2.04, 2.06, 2.06, 2.06]}, "next_atom_beyond_those_A": 2.77, "Voronoi_volume_A3": 11.5, "from_the_nearest_Ru_site_A": 1.51, "Bader_charge_e": -0.51}, "over_the_lowest_form_eV": {"r²SCAN": 0.1}}], "lowest_form_over_the_lowest_state_of_Cl_here_eV": {"r²SCAN": 3.12, "PBEsol": 3.12, "RPBE": 3.0}, "main_hops": [{"hop": 1, "between_forms": ["A", "B"], "atoms_that_move_A": [["Cl", 1.67]], "Cl_at_the_top": {"neighbours_A": {"Ru": [2.03, 2.03, 2.03]}, "next_atom_beyond_those_A": 2.45, "Voronoi_volume_A3": 10.7, "Bader_charge_e": -0.61}, "top_over_its_two_ends_eV": {"r²SCAN": [0.89, 0.79]}, "top_over_the_lowest_form_eV": {"r²SCAN": 0.89}}], "lowest_route_in_any_direction": {"hops_in_a_repeat": 2, "repeat_A": 2.7, "highest_hop": 1, "migration_barrier_eV": {"r²SCAN": 0.89, "PBEsol": 0.96, "RPBE": 0.82}}}], "at_the_boundary": [{"defect": "Cl on a site", "searched": {"PET-MAD": {"starts": 36, "forms": 20}, "r²SCAN": {"forms": 1}}, "forms": [{"form": "A", "Cl": {"height_A": 0.44, "neighbours_A": {"Ru": [2.35, 2.38, 2.38]}, "next_atom_beyond_those_A": 2.67, "Voronoi_volume_A3": 16.6, "from_the_nearest_Ru_site_A": 0.51, "Bader_charge_e": -0.5}, "over_the_lowest_form_eV": {"r²SCAN": 0.0}}], "lowest_form_over_the_lowest_state_of_Cl_here_eV": {"r²SCAN": 0.0, "PBEsol": 0.0, "RPBE": 0.0}}, {"defect": "Cl in place of Ru, with one Ru vacancy", "searched": {"PET-MAD": {"starts": 292, "forms": 241, "paths": 874}, "r²SCAN": {"forms": 39, "paths": 28, "further_tops_looked_at": 33}}, "forms": [{"form": "A", "Cl": {"height_A": 0.74, "neighbours_A": {"Ru": [2.28, 2.35, 2.36]}, "next_atom_beyond_those_A": 2.62, "Voronoi_volume_A3": 16.8, "from_the_nearest_Ru_site_A": 0.88, "Bader_charge_e": -0.53}, "emptiest_Ru_site_before_it_was_emptied": {"height_A": 1.34, "neighbours_A": {"Ru": [2.33, 2.57, 2.59, 2.59, 2.59, 2.6, 2.64, 2.67, 2.72, 2.83]}, "next_atom_beyond_those_A": 3.66, "Voronoi_volume_A3": 13.8}, "nearest_atom_to_that_site_now_A": 1.85, "Cl_to_that_A": 1.85, "over_the_lowest_form_eV": {"r²SCAN": 0.0}}, {"form": "B", "Cl": {"height_A": 1.04, "neighbours_A": {"Ru": [2.32, 2.36, 2.39, 2.45, 2.51]}, "next_atom_beyond_those_A": 3.06, "Voronoi_volume_A3": 16.4, "from_the_nearest_Ru_site_A": 1.2, "Bader_charge_e": -0.53}, "emptiest_Ru_site_before_it_was_emptied": {"height_A": 1.69, "neighbours_A": {"Ru": [2.47, 2.57, 2.58, 2.6, 2.6, 2.6, 2.61, 2.65, 2.67, 2.7, 2.91]}, "next_atom_beyond_those_A": 3.65, "Voronoi_volume_A3": 13.3}, "nearest_atom_to_that_site_now_A": 1.57, "Cl_to_that_A": 1.57, "over_the_lowest_form_eV": {"r²SCAN": 0.17}}, {"form": "C", "Cl": {"height_A": 0.19, "neighbours_A": {"Ru": [2.34, 2.4, 2.42, 2.51, 2.62]}, "next_atom_beyond_those_A": 3.08, "Voronoi_volume_A3": 17.1, "from_the_nearest_Ru_site_A": 1.03, "Bader_charge_e": -0.54}, "emptiest_Ru_site_before_it_was_emptied": {"height_A": 0.91, "neighbours_A": {"Ru": [2.33, 2.6, 2.62, 2.63, 2.65, 2.65, 2.66, 2.7, 2.71, 2.79]}, "next_atom_beyond_those_A": 3.33, "Voronoi_volume_A3": 14.2}, "nearest_atom_to_that_site_now_A": 1.82, "Cl_to_that_A": 1.82, "over_the_lowest_form_eV": {"r²SCAN": 0.97}}], "lowest_form_over_the_lowest_state_of_Cl_here_eV": {"r²SCAN": 0.76, "PBEsol": 0.85, "RPBE": 0.71}, "main_hops": [{"hop": 1, "between_forms": ["one that isn't listed", "B"], "atoms_that_move_A": [["Ru", 2.27], ["Cl", 1.34]], "Cl_at_the_top": {"height_A": 0.38, "neighbours_A": {"Ru": [2.25, 2.25, 2.27, 2.35]}, "next_atom_beyond_those_A": 2.85, "Voronoi_volume_A3": 15.9, "Bader_charge_e": -0.55}, "top_over_the_lowest_form_eV": {"r²SCAN": 2.18}}, {"hop": 2, "between_forms": ["one that isn't listed", "one that isn't listed"], "atoms_that_move_A": [["Ru", 2.76]], "Ru_at_the_top": {"height_A": 1.1, "neighbours_A": {"Ru": [2.31, 2.39, 2.4]}, "next_atom_beyond_those_A": 2.73, "Voronoi_volume_A3": 17.3, "Bader_charge_e": 0.07}, "top_over_the_lowest_form_eV": {"r²SCAN": 2.22}}, {"hop": 3, "between_forms": ["C", "B"], "atoms_that_move_A": [["Ru", 2.6], ["Cl", 1.71]], "Cl_at_the_top": {"height_A": 1.01, "neighbours_A": {"Ru": [2.32, 2.33, 2.4, 2.54]}, "next_atom_beyond_those_A": 2.8, "Voronoi_volume_A3": 15.9, "Bader_charge_e": -0.55}, "top_over_its_two_ends_eV": {"r²SCAN": [1.25, 2.06]}, "top_over_the_lowest_form_eV": {"r²SCAN": 2.22}}], "lowest_route_along_[-12-1-3]": {"hops_in_a_repeat": 21, "repeat_A": {"[-12-1-3]": 1.43, "normal to [-12-1-3]": 6.17}, "highest_hop": 3, "migration_barrier_eV": {"r²SCAN": 2.22, "PBEsol": 2.37, "RPBE": 2.06}}, "lowest_route_along_the_normal_to_[-12-1-3]": {"hops_in_a_repeat": 21, "repeat_A": {"[-12-1-3]": 1.43, "normal to [-12-1-3]": 6.17}, "highest_hop": 3, "migration_barrier_eV": {"r²SCAN": 2.22, "PBEsol": 2.37, "RPBE": 2.06}}}, {"defect": "Cl as an interstitial, or on a site beside an interstitial Ru atom", "searched": {"PET-MAD": {"starts": 258, "forms": 87, "paths": 450}, "r²SCAN": {"forms": 11, "paths": 11, "further_tops_looked_at": 22}}, "forms": [{"form": "A", "Cl": {"height_A": 0.54, "neighbours_A": {"Ru": [2.24, 2.25, 2.27, 2.28]}, "next_atom_beyond_those_A": 2.6, "Voronoi_volume_A3": 14.0, "from_the_nearest_Ru_site_A": 1.19, "Bader_charge_e": -0.53}, "host_atoms_well_off_their_sites": 1, "over_the_lowest_form_eV": {"r²SCAN": 0.0}}, {"form": "B", "Cl": {"height_A": 0.55, "neighbours_A": {"Ru": [2.21, 2.23, 2.25, 2.25, 2.4, 2.58]}, "next_atom_beyond_those_A": 2.85, "Voronoi_volume_A3": 12.2, "from_the_nearest_Ru_site_A": 1.91, "Bader_charge_e": -0.61}, "over_the_lowest_form_eV": {"r²SCAN": 0.36}}, {"form": "C", "Cl": {"height_A": 0.08, "neighbours_A": {"Ru": [2.17, 2.19, 2.21, 2.21]}, "next_atom_beyond_those_A": 2.61, "Voronoi_volume_A3": 12.6, "from_the_nearest_Ru_site_A": 1.77, "Bader_charge_e": -0.57}, "over_the_lowest_form_eV": {"r²SCAN": 0.38}}, {"form": "D", "Cl": {"height_A": 0.59, "neighbours_A": {"Ru": [2.28, 2.28, 2.3, 2.35, 2.51]}, "next_atom_beyond_those_A": 2.76, "Voronoi_volume_A3": 13.6, "from_the_nearest_Ru_site_A": 0.72, "Bader_charge_e": -0.56}, "Ru_atom_farthest_off_a_site": {"height_A": 0.23, "neighbours_A": {"Cl": [2.28], "Ru": [2.31, 2.45, 2.49, 2.55, 2.6, 2.61, 2.63, 2.82]}, "next_atom_beyond_those_A": 3.22, "Voronoi_volume_A3": 12.9, "from_the_nearest_Ru_site_A": 1.63}, "Cl_to_that_A": 2.28, "host_atoms_well_off_their_sites": 1, "over_the_lowest_form_eV": {"r²SCAN": 1.13}}, {"form": "E", "Cl": {"height_A": 1.18, "neighbours_A": {"Ru": [2.26, 2.29, 2.31, 2.32, 2.34]}, "next_atom_beyond_those_A": 2.74, "Voronoi_volume_A3": 13.5, "from_the_nearest_Ru_site_A": 0.84, "Bader_charge_e": -0.56}, "Ru_atom_farthest_off_a_site": {"height_A": 0.91, "neighbours_A": {"Cl": [2.26], "Ru": [2.35, 2.49, 2.53, 2.56, 2.58, 2.69, 2.71, 2.84]}, "next_atom_beyond_those_A": 3.7, "Voronoi_volume_A3": 13.5, "from_the_nearest_Ru_site_A": 1.33}, "Cl_to_that_A": 2.26, "host_atoms_well_off_their_sites": 2, "over_the_lowest_form_eV": {"r²SCAN": 1.38}}], "lowest_form_over_the_lowest_state_of_Cl_here_eV": {"r²SCAN": 0.74, "PBEsol": 0.55, "RPBE": 0.68}, "main_hops": [{"hop": 1, "between_forms": ["B", "C"], "atoms_that_move_A": [["Cl", 2.48]], "Cl_at_the_top": {"height_A": 0.09, "neighbours_A": {"Ru": [2.18, 2.2, 2.24, 2.33]}, "next_atom_beyond_those_A": 2.63, "Voronoi_volume_A3": 13.3, "Bader_charge_e": -0.57}, "top_over_its_two_ends_eV": {"r²SCAN": [0.58, 0.56]}, "top_over_the_lowest_form_eV": {"r²SCAN": 0.94}}, {"hop": 2, "between_forms": ["E", "one that isn't listed"], "atoms_that_move_A": [["Cl", 2.4], ["Ru", 1.52], ["Ru", 1.01]], "Cl_at_the_top": {"height_A": 0.81, "neighbours_A": {"Ru": [2.25, 2.26, 2.3, 2.33, 2.42]}, "next_atom_beyond_those_A": 2.99, "Voronoi_volume_A3": 13.8, "Bader_charge_e": -0.58}, "top_over_the_lowest_form_eV": {"r²SCAN": 1.69}}, {"hop": 3, "between_forms": ["D", "E"], "atoms_that_move_A": [["Ru", 1.41], ["Cl", 1.37], ["Ru", 1.31], ["Ru", 1.03]], "Cl_at_the_top": {"height_A": 1.04, "neighbours_A": {"Ru": [2.3, 2.31, 2.31, 2.35, 2.4]}, "next_atom_beyond_those_A": 2.89, "Voronoi_volume_A3": 14.3, "Bader_charge_e": -0.54}, "top_over_its_two_ends_eV": {"r²SCAN": [0.6, 0.35]}, "top_over_the_lowest_form_eV": {"r²SCAN": 1.73}}], "lowest_route_along_[-12-1-3]": {"hops_in_a_repeat": 4, "repeat_A": {"[-12-1-3]": 5.05, "normal to [-12-1-3]": 0.0}, "highest_hop": 1, "migration_barrier_eV": {"r²SCAN": 0.94, "PBEsol": 0.93, "RPBE": 0.89}}, "lowest_route_along_the_normal_to_[-12-1-3]": {"hops_in_a_repeat": 7, "repeat_A": {"[-12-1-3]": 1.43, "normal to [-12-1-3]": 6.17}, "highest_hop": 3, "migration_barrier_eV": {"r²SCAN": 1.73, "PBEsol": 1.92, "RPBE": 1.67}}}], "result": {"in the perfect crystal": {"carried_in_r²SCAN_by": "Cl as an interstitial, or on a site beside an interstitial Ru atom", "activation_energy_eV": {"r²SCAN": 4.01, "PBEsol": 4.08, "RPBE": 3.82}}, "along [-12-1-3]": {"carried_in_r²SCAN_by": "Cl as an interstitial, or on a site beside an interstitial Ru atom", "activation_energy_eV": {"r²SCAN": 1.68, "PBEsol": 1.48, "RPBE": 1.57}}, "along the normal to [-12-1-3]": {"carried_in_r²SCAN_by": "Cl as an interstitial, or on a site beside an interstitial Ru atom", "activation_energy_eV": {"r²SCAN": 2.47, "PBEsol": 2.47, "RPBE": 2.35}}, "segregation_energy_eV_negative_if_bound": {"r²SCAN": -2.43, "PBEsol": -2.29, "RPBE": -2.21}, "easiest_top_over_the_lowest_state_in_the_perfect_crystal_eV": {"r²SCAN": -0.75, "PBEsol": -0.81, "RPBE": -0.64}, "easiest_direction_less_the_perfect_crystal_eV": {"r²SCAN": -2.33, "PBEsol": -2.59, "RPBE": -2.25}, "agreement": "The methods agree on the sign. In r²SCAN, PBEsol and RPBE the activation energy is lower along the boundary. They span 0.34 eV, or 13% of the largest.", "with_the_segregation_energy_counted": {"about": "That difference plus the segregation energy is the change in the activation energy of the flux of Cl, while it's dilute and in equilibrium with the perfect crystal. A strongly bound one soon fills its sites, and then gains less.", "easiest_direction_less_the_perfect_crystal_eV": {"r²SCAN": -4.76, "PBEsol": -4.89, "RPBE": -4.46}, "agreement": "The methods agree on the sign. In r²SCAN, PBEsol and RPBE that flux has a lower activation energy along the boundary. They span 0.43 eV, or 9% of the largest."}, "log10_rates": {"about": "The common logarithm of (kT/h) exp(−E/kT), per second, with that activation energy as E. The prefactor is assumed, and entropies and correlation are left out, so it may be off by a few powers of ten.", "at_100_C": {"easiest direction": {"r²SCAN": -9.8, "PBEsol": -7.1, "RPBE": -8.3, "spread": 2.7}, "perfect crystal": {"r²SCAN": -41.3, "PBEsol": -42.2, "RPBE": -38.7, "spread": 3.5}}, "at_400_C": {"easiest direction": {"r²SCAN": 0.6, "PBEsol": 2.1, "RPBE": 1.4, "spread": 1.5}, "perfect crystal": {"r²SCAN": -16.9, "PBEsol": -17.4, "RPBE": -15.5, "spread": 1.9}}}}, "structures": {"of": "Cl as an interstitial, or on a site beside an interstitial Ru atom, at the boundary, relaxed in r²SCAN", "cell_A": [[8.6692, 6.1701, 0.0], [-6.474, 6.1701, 0.0], [0.0, 0.0, 24.8674]], "boundary_at_z_A": 12.43, "symbols": "Ru Ru Ru Ru Ru Ru Ru Ru Ru Ru Ru Ru Ru Ru Ru Ru Ru Ru Ru Ru Ru Ru Ru Ru Ru Ru Ru Ru Ru Ru Ru Ru Ru Ru Ru Ru Ru Ru Ru Ru Ru Ru Ru Ru Ru Ru Ru Ru Ru Ru Ru Ru Ru Ru Ru Ru Ru Ru Ru Ru Ru Ru Ru Ru Ru Ru Ru Ru Ru Ru Ru Ru Ru Ru Ru Ru Ru Ru Ru Ru Ru Ru Ru Ru Ru Ru Ru Ru Ru Ru Ru Ru Ru Ru Ru Ru Ru Ru Ru Ru Ru Ru Ru Ru Ru Ru Ru Ru Ru Ru Ru Ru Ru Ru Ru Ru Ru Ru Ru Ru Ru Ru Ru Ru Ru Ru Ru Ru Ru Ru Ru Ru Ru Ru Ru Ru Ru Ru Ru Ru Ru Ru Ru Ru Ru Ru Ru Ru Ru Ru Ru Ru Ru Ru Ru Ru Ru Ru Ru Ru Ru Ru Ru Ru Ru Ru Ru Ru Cl", "lowest_form_A": [[4.06, 0.1, 0.57], [3.13, 2.56, 0.91], [-0.53, 4.72, 1.59], [0.55, 2.3, 1.69], [1.62, 5.29, 23.46], [2.69, 2.96, 23.52], [0.23, 3.25, 24.3], [1.37, 0.72, 24.65], [2.63, 6.27, 0.57], [1.7, 8.73, 0.91], [-1.96, 10.88, 1.59], [-0.88, 8.47, 1.69], [0.19, 11.46, 23.46], [1.26, 9.12, 23.52], [-1.19, 9.42, 24.3], [-0.06, 6.89, 24.65], [7.68, 6.27, 0.57], [6.75, 8.73, 0.91], [3.09, 10.88, 1.59], [4.17, 8.47, 1.69], [5.24, 11.46, 23.46], [6.31, 9.12, 23.52], [3.86, 9.42, 24.3], [4.99, 6.89, 24.65], [2.02, 4.42, 2.39], [2.35, 0.62, 2.5], [4.88, 0.37, 3.24], [3.8, 2.77, 3.46], [1.27, 2.47, 4.14], [0.18, 4.88, 4.24], [2.7, 4.59, 4.97], [3.06, 0.82, 5.12], [0.53, 0.53, 5.84], [-0.55, 2.95, 5.99], [1.98, 2.65, 6.7], [0.9, 5.06, 6.84], [3.43, 4.78, 7.6], [3.79, 1.01, 7.72], [1.26, 0.72, 8.45], [0.16, 3.12, 8.53], [2.7, 2.84, 9.25], [1.6, 5.24, 9.45], [-0.98, 4.95, 10.13], [4.45, 1.18, 10.29], [1.96, 0.94, 11.05], [0.84, 3.35, 10.98], [3.32, 2.97, 11.86], [2.34, 5.5, 12.13], [-0.27, 5.03, 12.68], [1.02, 3.06, 13.32], [3.2, 3.95, 14.15], [1.63, 1.58, 15.05], [1.27, 5.45, 14.95], [-1.26, 5.76, 15.74], [-0.16, 3.36, 15.9], [2.35, 3.69, 16.6], [3.47, 1.28, 16.78], [0.92, 1.58, 17.52], [0.57, 5.33, 17.59], [3.09, 5.64, 18.32], [4.17, 3.22, 18.49], [1.63, 3.53, 19.19], [2.72, 1.11, 19.36], [0.19, 1.4, 20.1], [-0.18, 5.18, 20.21], [2.35, 5.48, 20.94], [3.44, 3.06, 21.05], [0.88, 3.36, 21.73], [2.02, 0.98, 21.99], [4.55, 1.27, 22.72], [-0.89, 5.06, 22.81], [0.6, 10.59, 2.39], [0.93, 6.8, 2.5], [3.45, 6.54, 3.25], [2.37, 8.94, 3.46], [-0.16, 8.65, 4.14], [-1.25, 11.05, 4.24], [1.27, 10.76, 4.97], [1.63, 6.99, 5.12], [-0.89, 6.7, 5.83], [-1.97, 9.12, 6.0], [0.56, 8.82, 6.71], [-0.52, 11.23, 6.86], [2.0, 10.95, 7.6], [2.37, 7.18, 7.72], [-0.17, 6.88, 8.43], [-1.25, 9.29, 8.57], [1.3, 9.0, 9.27], [0.17, 11.39, 9.49], [-2.37, 11.1, 10.22], [3.08, 7.31, 10.3], [0.56, 7.1, 10.96], [-0.49, 9.49, 11.05], [2.02, 9.13, 11.83], [0.85, 11.63, 12.21], [-1.79, 12.24, 13.03], [-0.88, 9.8, 13.38], [2.76, 7.6, 14.06], [1.68, 10.02, 14.13], [0.23, 7.93, 14.98], [-0.13, 11.69, 15.0], [-2.67, 11.97, 15.76], [-1.59, 9.56, 15.97], [0.94, 9.84, 16.64], [2.03, 7.43, 16.73], [-0.49, 7.73, 17.49], [-0.85, 11.52, 17.61], [1.66, 11.81, 18.33], [2.74, 9.39, 18.48], [0.21, 9.7, 19.2], [1.3, 7.28, 19.35], [-1.23, 7.57, 20.1], [-1.6, 11.35, 20.22], [0.93, 11.65, 20.94], [2.01, 9.23, 21.05], [-0.54, 9.53, 21.74], [0.59, 7.15, 21.98], [3.12, 7.44, 22.72], [-2.31, 11.23, 22.82], [5.65, 10.59, 2.39], [5.97, 6.8, 2.5], [8.5, 6.54, 3.25], [7.42, 8.94, 3.46], [4.89, 8.64, 4.14], [3.8, 11.05, 4.24], [6.32, 10.76, 4.96], [6.68, 6.99, 5.12], [4.15, 6.7, 5.84], [3.08, 9.12, 6.0], [5.6, 8.82, 6.71], [4.51, 11.23, 6.86], [7.03, 10.95, 7.56], [7.41, 7.17, 7.73], [4.89, 6.88, 8.44], [3.79, 9.3, 8.57], [6.34, 9.01, 9.24], [5.19, 11.4, 9.49], [2.68, 11.11, 10.24], [8.1, 7.32, 10.31], [5.6, 7.06, 11.02], [4.57, 9.42, 11.05], [7.05, 9.13, 11.84], [5.84, 11.51, 12.15], [3.22, 12.24, 13.04], [4.13, 9.74, 13.37], [7.75, 7.56, 14.08], [6.67, 10.0, 14.13], [5.22, 7.89, 14.87], [4.92, 11.63, 14.99], [2.37, 11.93, 15.74], [3.46, 9.55, 15.94], [5.99, 9.84, 16.63], [7.08, 7.45, 16.72], [4.56, 7.74, 17.47], [4.19, 11.51, 17.61], [6.72, 11.8, 18.31], [7.8, 9.39, 18.47], [5.26, 9.7, 19.19], [6.34, 7.28, 19.35], [3.81, 7.57, 20.09], [3.44, 11.35, 20.22], [5.97, 11.64, 20.94], [7.06, 9.23, 21.05], [4.51, 9.53, 21.73], [5.64, 7.16, 21.98], [8.17, 7.44, 22.72], [2.74, 11.22, 22.81], [4.07, 1.52, 14.13], [5.99, 1.09, 12.97]], "top_of_the_easiest_route_A": [[4.06, 0.1, 0.57], [3.13, 2.56, 0.91], [-0.53, 4.72, 1.59], [0.55, 2.3, 1.69], [1.62, 5.29, 23.46], [2.69, 2.96, 23.52], [0.23, 3.25, 24.3], [1.37, 0.72, 24.65], [2.63, 6.27, 0.57], [1.7, 8.73, 0.91], [-1.96, 10.88, 1.59], [-0.88, 8.47, 1.69], [0.19, 11.46, 23.46], [1.26, 9.12, 23.52], [-1.19, 9.42, 24.3], [-0.06, 6.89, 24.65], [7.68, 6.27, 0.57], [6.75, 8.73, 0.91], [3.09, 10.88, 1.59], [4.17, 8.47, 1.69], [5.24, 11.46, 23.46], [6.31, 9.12, 23.52], [3.86, 9.42, 24.3], [4.99, 6.89, 24.65], [2.02, 4.42, 2.39], [2.35, 0.62, 2.5], [4.88, 0.36, 3.25], [3.79, 2.76, 3.46], [1.26, 2.47, 4.14], [0.17, 4.87, 4.24], [2.69, 4.58, 4.96], [3.05, 0.81, 5.12], [0.52, 0.52, 5.82], [-0.55, 2.94, 6.0], [1.97, 2.64, 6.71], [0.89, 5.05, 6.87], [3.41, 4.76, 7.58], [3.78, 0.99, 7.73], [1.24, 0.69, 8.4], [0.16, 3.11, 8.58], [2.68, 2.82, 9.24], [1.56, 5.22, 9.5], [-0.94, 4.89, 10.24], [4.47, 1.16, 10.28], [1.82, 0.78, 10.89], [0.9, 3.26, 11.09], [3.51, 3.5, 11.78], [2.12, 5.63, 12.34], [-0.42, 6.02, 13.09], [0.55, 3.6, 13.37], [4.3, 1.46, 14.37], [3.11, 3.92, 14.18], [1.61, 1.74, 14.89], [1.29, 5.54, 15.01], [-1.22, 5.77, 15.79], [-0.14, 3.39, 15.94], [2.36, 3.69, 16.65], [3.46, 1.28, 16.8], [0.94, 1.58, 17.47], [0.58, 5.35, 17.63], [3.11, 5.65, 18.33], [4.18, 3.24, 18.5], [1.65, 3.54, 19.2], [2.72, 1.12, 19.36], [0.2, 1.41, 20.1], [-0.17, 5.19, 20.23], [2.36, 5.48, 20.94], [3.44, 3.07, 21.06], [0.89, 3.36, 21.74], [2.02, 0.99, 21.99], [4.55, 1.27, 22.72], [-0.88, 5.06, 22.82], [0.6, 10.58, 2.39], [0.92, 6.79, 2.5], [3.45, 6.53, 3.24], [2.37, 8.93, 3.46], [-0.16, 8.64, 4.14], [-1.26, 11.04, 4.24], [1.26, 10.75, 4.97], [1.62, 6.98, 5.12], [-0.9, 6.69, 5.84], [-1.98, 9.11, 5.99], [0.54, 8.8, 6.71], [-0.53, 11.22, 6.85], [1.99, 10.93, 7.58], [2.35, 7.16, 7.73], [-0.19, 6.86, 8.46], [-1.27, 9.27, 8.56], [1.28, 8.98, 9.24], [0.18, 11.39, 9.46], [-2.31, 11.17, 10.07], [3.02, 7.32, 10.3], [0.49, 7.1, 11.03], [-0.48, 9.46, 11.04], [1.95, 9.1, 11.86], [0.76, 11.64, 12.22], [-1.87, 12.13, 13.03], [-0.85, 9.73, 13.4], [2.78, 7.62, 14.06], [1.71, 10.03, 14.13], [0.27, 7.91, 14.9], [-0.13, 11.69, 14.96], [-2.65, 11.97, 15.74], [-1.57, 9.58, 15.97], [0.95, 9.88, 16.62], [2.05, 7.47, 16.74], [-0.47, 7.76, 17.48], [-0.84, 11.54, 17.62], [1.68, 11.82, 18.33], [2.75, 9.4, 18.49], [0.22, 9.72, 19.19], [1.31, 7.3, 19.35], [-1.23, 7.58, 20.09], [-1.6, 11.36, 20.22], [0.93, 11.66, 20.93], [2.02, 9.24, 21.05], [-0.54, 9.54, 21.74], [0.6, 7.16, 21.98], [3.13, 7.44, 22.72], [-2.31, 11.23, 22.81], [5.65, 10.58, 2.39], [5.97, 6.79, 2.5], [8.5, 6.53, 3.24], [7.41, 8.93, 3.46], [4.88, 8.64, 4.14], [3.79, 11.04, 4.23], [6.32, 10.76, 4.97], [6.67, 6.98, 5.11], [4.14, 6.69, 5.83], [3.07, 9.11, 5.99], [5.6, 8.81, 6.7], [4.51, 11.22, 6.84], [7.04, 10.93, 7.6], [7.4, 7.16, 7.71], [4.88, 6.9, 8.41], [3.77, 9.28, 8.57], [6.32, 8.98, 9.26], [5.19, 11.35, 9.46], [2.66, 11.08, 10.23], [8.06, 7.3, 10.3], [5.55, 7.06, 11.0], [4.53, 9.41, 11.06], [6.98, 9.05, 11.87], [5.84, 11.52, 12.14], [3.13, 12.1, 13.06], [4.19, 9.71, 13.38], [7.8, 7.62, 14.05], [6.74, 10.05, 14.13], [5.25, 7.9, 14.87], [4.92, 11.68, 15.01], [2.39, 11.97, 15.72], [3.48, 9.57, 15.95], [6.01, 9.86, 16.61], [7.09, 7.46, 16.72], [4.57, 7.76, 17.47], [4.2, 11.53, 17.61], [6.73, 11.81, 18.35], [7.8, 9.4, 18.48], [5.27, 9.71, 19.19], [6.35, 7.3, 19.34], [3.82, 7.58, 20.09], [3.45, 11.36, 20.22], [5.98, 11.65, 20.94], [7.06, 9.24, 21.05], [4.51, 9.54, 21.73], [5.64, 7.16, 21.98], [8.17, 7.44, 22.72], [2.74, 11.23, 22.81], [3.14, 1.42, 12.53]]}, "run_times": ["search for forms and paths on the learned potential PET-MAD, 32 runs (95 to 169 atoms): 2 to 1,785 s each on 8 vCPUs (AMD EPYC, Intel Xeon).", "search for forms and paths on the learned potential PET-MAD, 2 runs (167 to 169 atoms): 5,266 to 6,041 s each on 16 vCPUs (AMD EPYC).", "force constants on the learned potential PET-MAD, from which DFT's optimiser starts, 29 runs (167 to 169 atoms): 39 to 387 s each on 8 vCPUs (AMD EPYC, Intel Xeon).", "r²SCAN relaxations of forms, paths and saddles in the DFT code, 37 runs (167 to 169 atoms): 12 to 213 s each on one H100.", "r²SCAN single point, with a search for lower electronic states, in the DFT code, 15 runs (167 to 169 atoms): 60 to 80 s each on one H100.", "PBEsol stresses of the perfect crystal, for its lattice, in the DFT code (2 atoms): 13 s on 16 vCPUs (AMD EPYC).", "PBEsol single point, with a search for lower electronic states, in the DFT code, 9 runs (167 to 169 atoms): 28 to 34 s each on one H100.", "RPBE stresses of the perfect crystal, for its lattice, in the DFT code (2 atoms): 13 s on 16 vCPUs (AMD EPYC).", "RPBE single point, with a search for lower electronic states, in the DFT code, 9 runs (167 to 169 atoms): 27 to 35 s each on one H100.", "r²SCAN single point, with a search for lower electronic states, in the DFT code (168 atoms): 60 s on one H200.", "r²SCAN relaxations of forms, paths and saddles in the DFT code, 9 runs (95 to 97 atoms): 210 to 1,091 s each on 8 vCPUs (AMD EPYC 9755, Intel Xeon 6975P-C).", "r²SCAN single point, with a search for lower electronic states, in the DFT code, 9 runs (95 to 97 atoms): 676 to 1,368 s each on 8 vCPUs (AMD EPYC, AMD EPYC 9755, Intel Xeon).", "PBEsol single point, with a search for lower electronic states, in the DFT code, 7 runs (95 to 97 atoms): 264 to 459 s each on 8 vCPUs (AMD EPYC, AMD EPYC 9755).", "RPBE single point, with a search for lower electronic states, in the DFT code, 7 runs (95 to 97 atoms): 291 to 627 s each on 8 vCPUs (AMD EPYC, AMD EPYC 9755, Intel Xeon)."]}